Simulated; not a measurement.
{"material": "amorphous Ge₄₄As₂₀Te₃₆", "family": "selector and phase-change alloys", "design": {"base": "Ge", "second": "As", "second_percent": 20, "third": "Te", "third_percent": 36, "fourth": null, "fourth_percent": 0}, "nominal_atomic_percent": {"As": 20.0, "Ge": 44.0, "Te": 36.0}, "method": "One cell of this glass, which learned potentials quenched from the melt and DFT then relaxed. One cell's values scatter about the glass's. The melts were cooled under a load, which was chosen to bring six trial glasses near their measured densities. So fast a quench leaves more disorder than a real glass has, and the composition may really crystallise or unmix. The cells were relaxed in r²SCAN+rVV10 at one k-point, without spin, first by VASP and then more tightly by our DFT code, which moved this cell's atoms by up to 0.99 Å. The density, the neighbours, the spectrum and HSE06's levels are our DFT code's, of the cells as it left them. The moduli, the formation energy and any dielectric constant are VASP's, of the cells as VASP had left them. A cell counts as relaxed if no force is over 0.15 eV/Å. A learned potential proposes how the ions follow a strain or a field, and directions in which it slides are pinned. That can leave one cell's modulus a fifth too high. The moduli are Voigt's averages, an upper bound. Neighbours are counted within 0.4 Å of the sum of their covalent radii but not across four-membered rings, and their means are over the atoms. The mean bond length averages each kind of bond's median. The formation energy is from the elements' crystals and molecules, whose runs had their own cutoff and k-meshes, with no correction. The electrons' responses are plain r²SCAN's. The spectrum is our DFT code's, of independent electrons on a 2×2×2 mesh, with the empty bands raised by HSE06's shift. Tauc's line is fitted where α is 100,000 to 400,000 per cm. The index is at 1550 nm, from that spectrum alone. The index leaves out the defects' absorption, below the Tauc gap or under 0.25 eV in r²SCAN. A nearly gapless cell's index can be a fifth from the others'. In plain r²SCAN this cell's gap is 0.29 eV at Γ, but 0.04 eV on the spectrum's mesh, so a gap at Γ overstates its band gap.", "check_against_measurements": {"summary": "Against measurements on chalcogenide films and glasses, this method's mean error, and its root-mean-square error in a change, were: density 3% low and 4% (32 cases, and 1 with no value); Young's modulus 14% low and 20% (32 cases); index 7% high and 11% (18 cases); dielectric constant κ 4% high and 24% (8 cases, and 2 with no value); Tauc gap 22% low and 29% (27 cases). Over amorphous materials of all sorts, they were 1% high and 2% for 50 bond lengths, and 1% high and 13% for 53 coordination numbers. Between like materials the Tauc gap did no better than predicting no change. There were too few cases to judge dielectric constant κ. No formation energy or thermal conductivity was compared. The check didn't have our DFT code's relaxation, spectra and levels, so the errors with those are untested.", "properties": {"density": {"bar": "met", "least_change_taken_as_resolved": "10%"}, "Young's modulus": {"bar": "missed, with an error in a change of 20%, against a bar of 13% and 44% for predicting no change", "least_change_taken_as_resolved": "22%"}, "refractive index": {"bar": "missed, with an error in a change of 11%, against a bar of 3.5% and 22% for predicting no change", "least_change_taken_as_resolved": "13%"}, "mean bond length": {"bar": "missed, with an error in a change of 2.7% among films, against a bar of 2% and 22% for predicting no change", "least_change_taken_as_resolved": "4%"}, "mean coordination number": {"bar": "missed, with an error in a change of 13% (15% among films), against a bar of 10% and 69% for predicting no change", "least_change_taken_as_resolved": "17%"}}, "failed": {"Tauc gap, between like materials": "an error in a change of 29%, against a bar of 9% and 24% for predicting no change"}}, "atoms_in_the_cell": {"As": 20, "Ge": 44, "Te": 36}, "density_g_per_cm3": 5.501, "youngs_modulus_gpa": null, "mean_coordination": 3.1, "mean_bond_length_angstrom": 2.615, "formation_energy_ev_per_atom": 0.083, "refractive_index": 5.013, "bulk_modulus_gpa": null, "shear_modulus_gpa": null, "hse06_gap_between_levels_at_gamma_ev": 0.439, "failures": ["It gave no response to a field. As VASP had left it, its gap in r²SCAN is under 0.25 eV, which is too narrow for a finite field."], "structure_from_the_learned_potential": {"cubic_cell_side_angstrom": 14.154, "positions_angstrom": {"As": [[0.865, 6.731, 7.777], [2.195, 6.258, 5.747], [6.698, 1.902, 4.387], [12.374, 4.553, 1.307], [5.527, 2.62, 8.79], [1.106, 4.061, 11.103], [5.105, 4.552, 7.314], [0.216, 6.003, 1.074], [2.144, 4.618, 0.431], [7.707, 0.907, 12.547], [5.521, 13.23, 6.906], [8.902, 2.634, 11.179], [12.439, 11.716, 13.968], [13.085, 5.245, 11.306], [7.29, 6.255, 9.713], [8.718, 0.719, 5.14], [4.613, 0.911, 5.492], [11.212, 7.876, 13.402], [9.486, 4.062, 13.145], [9.064, 1.033, 7.555]], "Ge": [[6.79, 0.577, 8.352], [8.859, 10.212, 11.256], [3.319, 7.864, 13.399], [5.138, 7.808, 2.904], [8.354, 7.714, 6.802], [10.886, 6.616, 1.362], [2.99, 5.61, 11.972], [9.443, 8.904, 8.841], [7.507, 12.731, 5.524], [11.666, 0.395, 2.674], [3.151, 3.966, 2.633], [8.462, 5.241, 5.985], [5.23, 5.292, 3.198], [4.099, 10.76, 1.161], [1.207, 4.396, 8.656], [2.791, 3.99, 6.692], [1.843, 2.144, 14.01], [0.182, 10.731, 1.219], [13.497, 6.882, 13.068], [7.415, 11.174, 3.554], [9.598, 6.388, 12.28], [11.235, 11.108, 5.509], [13.127, 7.879, 6.672], [11.514, 7.102, 4.938], [6.676, 13.767, 10.643], [1.731, 13.705, 2.635], [11.648, 14.022, 0.206], [8.592, 6.558, 2.602], [6.336, 4.247, 5.186], [1.657, 2.905, 4.53], [10.56, 10.413, 1.008], [12.181, 0.547, 9.178], [0.725, 12.078, 7.928], [3.411, 2.151, 10.239], [6.88, 3.893, 10.422], [2.676, 11.589, 11.351], [12.654, 11.148, 11.459], [9.614, 13.555, 12.979], [11.958, 3.88, 13.12], [3.994, 13.434, 3.72], [0.254, 1.352, 6.221], [7.203, 1.866, 1.804], [1.632, 8.396, 9.677], [5.57, 9.663, 4.527]], "Te": [[10.513, 4.721, 4.432], [9.503, 8.805, 4.705], [3.386, 11.079, 4.845], [2.221, 0.217, 7.56], [4.849, 3.684, 12.243], [12.532, 8.145, 2.778], [4.113, 1.816, 1.479], [7.024, 8.449, 1.209], [3.896, 6.975, 9.857], [9.11, 3.635, 7.977], [4.708, 10.166, 12.708], [7.156, 7.373, 12.139], [0.086, 13.187, 10.399], [12.33, 13.816, 6.56], [11.997, 9.533, 8.334], [10.406, 12.537, 10.663], [2.103, 12.51, 0.323], [4.196, 13.991, 11.504], [10.134, 12.273, 3.057], [0.953, 8.949, 12.573], [2.97, 10.629, 8.838], [8.338, 11.462, 13.859], [14.042, 12.155, 3.611], [2.741, 8.227, 1.907], [10.022, 6.347, 9.695], [6.008, 12.912, 2.045], [9.934, 2.319, 1.934], [12.82, 1.484, 12.602], [6.749, 11.249, 10.012], [9.203, 11.721, 7.21], [0.319, 1.73, 2.124], [0.215, 5.129, 4.441], [6.974, 4.639, 1.347], [5.858, 8.467, 6.855], [13.217, 3.047, 7.911], [0.494, 9.444, 5.393]]}}, "structure_relaxed_by_dft": {"cubic_cell_side_angstrom": 14.101, "positions_angstrom": {"As": [[0.988, 6.682, 7.79], [2.219, 6.294, 5.678], [6.721, 1.881, 4.385], [12.365, 4.472, 1.238], [5.331, 2.601, 8.782], [1.357, 4.288, 11.242], [5.165, 4.547, 7.281], [0.22, 5.959, 1.062], [2.142, 4.54, 0.384], [7.557, 0.913, 12.514], [5.512, 13.142, 6.756], [8.705, 2.622, 11.101], [12.342, 11.716, 13.879], [13.193, 5.299, 11.221], [7.293, 6.14, 9.609], [8.781, 0.811, 5.223], [4.64, 0.9, 5.382], [11.134, 7.843, 13.433], [9.449, 4.051, 13.026], [8.967, 1.052, 7.645]], "Ge": [[6.654, 0.577, 8.318], [8.728, 10.065, 11.206], [3.021, 7.99, 13.346], [5.176, 7.728, 2.846], [8.321, 7.63, 6.735], [10.898, 6.559, 1.463], [3.226, 5.874, 11.861], [9.271, 8.746, 8.847], [7.556, 12.752, 5.441], [11.669, 0.403, 2.668], [3.138, 3.933, 2.601], [8.454, 5.195, 5.809], [5.225, 5.225, 3.099], [4.045, 10.677, 1.262], [1.446, 4.343, 8.7], [2.882, 4.029, 6.561], [1.817, 2.063, 13.898], [0.087, 10.65, 1.225], [13.417, 6.917, 13.05], [7.46, 11.256, 3.398], [9.599, 6.371, 12.225], [11.341, 10.906, 5.909], [13.074, 7.733, 6.816], [11.569, 6.961, 4.972], [6.543, 13.69, 10.601], [1.624, 13.651, 2.614], [11.594, 14.024, 0.187], [8.646, 6.556, 2.737], [6.31, 4.207, 5.106], [1.691, 2.728, 4.534], [10.484, 10.411, 0.976], [12.121, 0.519, 9.406], [0.615, 11.968, 7.915], [2.942, 1.763, 9.608], [6.646, 3.898, 10.521], [2.692, 11.424, 11.249], [12.394, 11.084, 11.405], [9.526, 13.579, 12.916], [11.944, 3.892, 12.945], [3.973, 13.454, 3.558], [0.079, 1.478, 6.371], [7.27, 1.853, 1.812], [1.882, 8.273, 9.59], [5.677, 9.604, 4.437]], "Te": [[10.563, 4.612, 4.336], [9.667, 8.797, 4.791], [3.412, 10.98, 4.512], [2.179, 0.123, 7.461], [4.95, 4.03, 12.533], [12.588, 8.121, 2.822], [4.128, 1.781, 1.392], [7.114, 8.412, 1.226], [4.265, 6.987, 9.724], [8.976, 3.661, 7.887], [4.673, 9.984, 12.637], [7.209, 7.464, 11.994], [0.059, 13.004, 10.462], [12.166, 13.797, 6.719], [11.829, 9.475, 8.364], [10.262, 12.631, 10.561], [2.057, 12.368, 0.316], [4.002, 13.957, 11.345], [10.064, 12.205, 3.026], [0.717, 9.106, 12.539], [2.954, 10.588, 8.635], [8.283, 11.425, 13.738], [13.92, 12.142, 3.614], [2.689, 8.066, 1.911], [10.125, 6.272, 9.684], [5.94, 12.899, 1.839], [9.969, 2.327, 1.893], [12.792, 1.485, 12.45], [6.569, 11.144, 10.039], [9.002, 11.611, 7.273], [0.261, 1.756, 2.073], [0.281, 5.017, 4.41], [7.181, 4.614, 1.42], [5.829, 8.48, 6.79], [13.259, 3.131, 8.313], [0.188, 9.531, 5.505]]}}, "structure_as_vasp_had_left_it": {"cubic_cell_side_angstrom": 14.127, "positions_angstrom": {"As": [[1.067, 6.79, 7.674], [2.328, 6.208, 5.622], [6.654, 1.81, 4.401], [12.396, 4.536, 1.23], [5.506, 2.633, 8.806], [1.151, 4.092, 11.061], [5.129, 4.529, 7.279], [0.228, 6.006, 0.983], [2.091, 4.499, 0.322], [7.643, 1.001, 12.523], [5.511, 13.126, 6.891], [8.926, 2.617, 11.118], [12.335, 11.762, 13.84], [13.1, 5.271, 11.18], [7.346, 6.215, 9.66], [8.735, 0.756, 5.212], [4.575, 0.833, 5.509], [11.168, 7.871, 13.432], [9.488, 4.049, 13.083], [9.006, 1.044, 7.624]], "Ge": [[6.715, 0.548, 8.373], [8.873, 10.318, 11.204], [2.923, 7.961, 13.374], [5.12, 7.751, 2.878], [8.334, 7.63, 6.764], [10.89, 6.586, 1.427], [3.066, 5.625, 11.983], [9.336, 8.837, 8.851], [7.528, 12.711, 5.514], [11.691, 0.318, 2.715], [3.182, 3.919, 2.517], [8.441, 5.204, 5.766], [5.22, 5.239, 3.118], [3.987, 10.716, 1.244], [1.303, 4.429, 8.601], [2.845, 3.933, 6.635], [1.804, 1.963, 13.981], [0.03, 10.67, 1.115], [13.439, 6.941, 12.966], [7.479, 11.098, 3.543], [9.588, 6.389, 12.287], [11.318, 10.908, 5.829], [13.124, 7.769, 6.721], [11.529, 6.975, 4.956], [6.616, 13.724, 10.668], [1.67, 13.567, 2.703], [11.632, 14.074, 0.214], [8.594, 6.571, 2.679], [6.294, 4.158, 5.109], [1.636, 2.898, 4.428], [10.483, 10.45, 0.937], [12.23, 0.659, 9.217], [0.723, 12.074, 7.898], [3.444, 2.206, 10.367], [6.916, 3.886, 10.4], [2.677, 11.438, 11.344], [12.443, 11.19, 11.35], [9.563, 13.657, 12.974], [11.961, 3.915, 12.994], [3.982, 13.311, 3.745], [0.279, 1.383, 6.256], [7.236, 1.805, 1.831], [1.79, 8.308, 9.629], [5.579, 9.591, 4.547]], "Te": [[10.553, 4.601, 4.288], [9.612, 8.82, 4.771], [3.34, 10.978, 4.828], [2.212, 0.282, 7.696], [5.023, 3.719, 12.304], [12.556, 8.141, 2.8], [4.146, 1.756, 1.379], [7.061, 8.449, 1.236], [4.101, 6.935, 9.869], [9.029, 3.668, 7.844], [4.619, 9.963, 12.733], [7.166, 7.397, 12.097], [0.086, 13.113, 10.418], [12.266, 13.906, 6.59], [11.92, 9.489, 8.331], [10.281, 12.79, 10.579], [1.991, 12.456, 0.311], [4.151, 13.934, 11.572], [10.081, 12.248, 2.996], [0.652, 9.211, 12.501], [2.983, 10.614, 8.748], [8.282, 11.5, 13.743], [13.784, 12.165, 3.55], [2.67, 8.149, 1.931], [10.081, 6.297, 9.719], [5.984, 12.865, 2.037], [9.955, 2.288, 1.974], [12.873, 1.523, 12.533], [6.638, 11.188, 10.052], [9.129, 11.669, 7.309], [0.335, 1.702, 2.174], [0.269, 5.154, 4.348], [7.103, 4.596, 1.381], [5.813, 8.413, 6.87], [13.205, 3.203, 7.855], [0.304, 9.541, 5.438]]}}, "notes_on_the_results": {"why_null": "Values of youngs_modulus_gpa, bulk_modulus_gpa and shear_modulus_gpa that aren't known to be sound are left out."}, "run_times": ["melt and quench on a learned NEP in LAMMPS, and an anneal on PET-MAD-S 1.6, 6 runs (100 atoms): 847 to 887 s each on 4 vCPUs (AMD EPYC).", "r²SCAN+rVV10 relaxation in our DFT code, 6 runs (100 atoms): 58 to 175 s each on 8 vCPUs (AMD EPYC, Intel Xeon).", "r²SCAN optical spectrum and HSE06 levels in our DFT code, 6 runs (100 atoms): 126 to 180 s each on 16 vCPUs (AMD EPYC, Intel Xeon)."]}